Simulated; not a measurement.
{"formula": "La3Mg2Zn7", "space_group": "R-3m", "property": "Bader charges", "method": {"name": "r²SCAN, with Bader's analysis of the density", "program": "our DFT code", "known_error": "In our tests on over 100 crystals, our DFT code's and VASP's mean charges of an element differed by 0.01 e in the median, and by about 0.3 e at most, in perchlorates, where our DFT code's match a calculation with all the electrons."}, "notes": ["Sites are numbered by element in the order of the structure's list, and are given only where an element's atoms differ by 0.05 e or more.", "A Bader charge is not an oxidation state: in a salt it's usually smaller, and in an alloy it also counts how the atoms share the space.", "Our own script averages the atoms' charges, and gives any maximum of the density on a bond between two like atoms of a non-metal or metalloid to those atoms.", "Electrons between the atoms, as in an electride, count as an atom's unless the density has a maximum there."], "structure": {"cell": {"a": 5.683, "c": 26.693}, "sites": [["La", "3a", 0, 0, 0], ["La", "6c", 0, 0, 0.1407], ["Mg", "6c", 0, 0, 0.3336], ["Zn", "3b", 0, 0, 0.5], ["Zn", "18h", 0.1653, 0.8347, 0.2492]], "relaxed_in": "r²SCAN", "starting_structure": "a calculated one from the Alexandria database"}, "values": {"mean_charges_e": {"La": 1.18, "Mg": 1.4, "Zn": -0.91}, "charges_of_unlike_sites_e": {"La1": 1.13, "La2": 1.21, "Zn1": -0.5, "Zn2": -0.98}, "mean_basin_volumes_Å3": {"La": 24.6, "Mg": 7.3, "Zn": 22.9}}, "ground_state": {"method": "r²SCAN", "program": "our DFT code", "energy_above_hull_meV_per_atom": 67, "magnetic_order": "none"}, "run_times": {"this_property": ["Our DFT code, r²SCAN single point with Bader charges (12 atoms, 392 k-points): 37 s on 4 vCPUs (AMD EPYC)."]}}